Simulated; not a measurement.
{"formula": "CsMgAsO4·6H2O", "space_group": "F-43m", "property": "dielectric response", "method": {"name": "r²SCAN perturbation theory, at 0 K", "program": "dft", "known_error": "In our tests against measurements, in r²SCAN, electronic permittivities of main-group and closed-shell compounds were typically 4% too high (65 crystals), but no tested crystal was molecular or hydrogen-bonded."}, "notes": ["Harmonic stretches of bonds to H lie several per cent above the real ones.", "The indices and the reflectance, at normal incidence, hold well below the gap and above the vibrations, and the polarisability is by Clausius and Mossotti's relation.", "Tensors have x along a and y in the plane of a and b, and a Born tensor is that of the atom at its site's listed position, with a row for each direction of the field. An element's sites are numbered in the structure's order.", "The listed frequencies are harmonic, at Γ and transverse, with each degenerate set given once, and a negative one is imaginary. Stability away from Γ wasn't calculated.", "The remaining notes are on the crystal's structure and ground state.", "The gap in r²SCAN is typically 20 to 30% too narrow, by our tests."], "caution": "Some of these results are doubtful; see the notes after them.", "values": {"static_permittivity": null, "electronic_permittivity": 2.3, "ionic_permittivity": null, "refractive_index": 1.52, "principal_refractive_indices": [1.517, 1.517, 1.517], "birefringence": 0.0, "reflectance_below_the_gap": 0.042, "electronic_polarisability_Å3_per_formula_unit": 19.0, "static_permittivity_tensor": null, "electronic_permittivity_tensor": [[2.3, 0, 0], [0, 2.3, 0], [0, 0, 2.3]], "born_charges_e": [{"site": "Cs", "mean": 1.28}, {"site": "Mg", "mean": 1.96}, {"site": "H", "mean": 0.69, "tensor": [[0.83, 0.51, -0.44], [0.51, 0.83, -0.44], [-0.29, -0.29, 0.42]]}, {"site": "As", "mean": 3.06}, {"site": "O1", "mean": -1.72, "tensor": [[-1.72, -0.25, -0.25], [-0.25, -1.72, -0.25], [-0.25, -0.25, -1.72]]}, {"site": "O2", "mean": -1.29, "tensor": [[-1.05, 0, 0], [0, -1.41, 0.49], [0, 0.49, -1.41]]}], "infrared_active_frequencies_cm-1": [20, 118, 207, 314, 380, 470, 782, 839, 929, 1687, 3136, 3216], "permittivity_that_each_adds": null, "other_optical_frequencies_cm-1": [-43, 96, 260, 285, 391, 424, 744, 757, 804, 816, 878, 901, 1667, 1741, 3103, 3132, 3307], "highest_polar_longitudinal_frequency_cm-1": 3288}, "structure": {"cell": {"a": 10.169}, "sites": [["Cs", "4a", 0, 0, 0], ["Mg", "4c", 0.25, 0.25, 0.25], ["H", "48h", 0.1938, 0.1938, 0.5102], ["As", "4b", 0.5, 0.5, 0.5], ["O", "16e", 0.5961, 0.5961, 0.5961], ["O", "24g", 0.0462, 0.25, 0.25]], "relaxed_in": "r²SCAN", "starting_structure": "a measured one from the Crystallography Open Database"}, "ground_state": {"method": "r²SCAN", "program": "dft", "energy_above_hull_meV_per_atom": 0, "magnetic_order": "none"}, "notes_on_the_results": {"notes": ["The static permittivity is too unsure to count as a result. A vibration at Γ is imaginary, at 43i cm⁻¹, so in r²SCAN the crystal would distort, unless zero-point motion or heat holds it. The ions' response holds only at a minimum. Moving the atoms along the vibration at 43i cm⁻¹ would lower the space group to I-4, R3 or Cm, or further, depending on how its components are combined. As calculated, the static permittivity would be 17.1.", "The lowest optical vibration's kinetic energy is 97% O, and the highest one's 96% H.", "By site, the lowest vibration's kinetic energy is 95% O2."]}, "run_times": {"this_property": ["r²SCAN DFPT Γ-point phonons, permittivity and Born charges with their ground state (25 atoms, 4×4×4 k-mesh, further k-points of its own for the field's response): 42 s on 16 vCPUs (Intel Xeon)."]}}